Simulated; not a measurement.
{"formula": "BN", "space_group": "F-43m", "property": "the elastic constants, and the bulk, shear and Young's moduli, in a hybrid", "method": {"name": "small strains in a hybrid, starting from the crystal as relaxed in B3LYP", "program": "dft", "run_in": "B3LYP", "as_run": ["The DFT code strained the relaxed crystal in B3LYP. Its stresses are corrected for a coarse k-mesh by runs of r²SCAN."], "in_general": "The crystal is strained slightly along each independent direction, in the hybrid that relaxed it and its own magnetic order. Each cell's atoms are relaxed on a coarse k-mesh, and r²SCAN's change of stress on a fine one corrects for that, except in a magnetic or correlated insulator, or where a strain nearly closes r²SCAN's gap. The moduli are Hill's means at 0 K. The DFT code relaxes the crystal and each strained cell's atoms, and gives the stresses. Our own scripts combine them and fit the constants."}, "notes": ["The DFT code strained the relaxed crystal in B3LYP. Its stresses are corrected for a coarse k-mesh by runs of r²SCAN."], "values": {"bulk_modulus_in_GPa": 386, "shear_modulus_in_GPa": 404, "Young's_modulus_in_GPa": 898}, "structure": {"cell": {"a": 3.617}, "sites": [["B", "4a", 0, 0, 0], ["N", "4c", 0.25, 0.25, 0.25]], "relaxed_in": "B3LYP", "starting_structure": "a measured one from the Crystallography Open Database"}, "notes_on_the_results": {"notes": ["Elastic constants in GPa (atoms relaxed under strains of about 1%): C₁₁ = 826, C₁₂ = 165, C₄₄ = 462.", "A polycrystal, by Hill's mean: bulk modulus 386 GPa, shear modulus 404 GPa, Young's modulus 898 GPa, Poisson's ratio 0.11.", "Held at the hybrid's lattice and not its own, and with its atoms relaxed, r²SCAN gives a bulk modulus of 383 GPa and a shear modulus of 399 GPa."]}, "run_times": {"this_calculation": ["r²SCAN relaxation in a fixed cell for the elastic constants, 3 runs (2 atoms, 11×11×11 k-mesh): from 1 s (1 step) to 3 s (3 steps) on 4 vCPUs, summing to 7 s.", "B3LYP relaxation in a fixed cell for the elastic constants, 2 runs (2 atoms, 6×6×6 k-mesh, 3 steps): 4 to 16 s each on 16 vCPUs (AMD EPYC).", "r²SCAN single point for the elastic constants, 4 runs (2 atoms): from 1 s (6×6×6 k-mesh) to 1 s (11×11×11 k-mesh) on 4 vCPUs (AMD EPYC), summing to 4 s.", "Together these used 6.1 vCPU-minutes."]}}